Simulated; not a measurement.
{"formula": "Ba3AsN", "space_group": "Pnma", "property": "electric field gradients and quadrupole couplings", "method": {"name": "r²SCAN+rVV10", "program": "dft", "known_error": "In our tests on 74 crystals, 83 quadrupole couplings of various elements lay typically 10% from the measured ones, and within 25% four times in five, though small ones can be far off."}, "notes": ["The gradients are for atoms at rest. Vzz is the tensor's principal value of largest size. A coupling is the size of eQVzz/h, for the isotope's tabulated quadrupole moment Q (Stone, IAEA, INDC(NDS)-0833, 2021). A site's number counts its element's sites in the structure's order."], "caution": "Some of these results are doubtful; see the notes after them.", "values": {"sites": {"Ba1": {"Vzz_1e21_V_per_m2": -28.1, "asymmetry": 0.33, "isotope": "137Ba", "quadrupole_coupling_size_MHz": 161, "highest_NQR_line_MHz": 81.7}, "Ba2": {"Vzz_1e21_V_per_m2": -26.3, "asymmetry": 0.08, "isotope": "137Ba", "quadrupole_coupling_size_MHz": 150, "highest_NQR_line_MHz": 75.1}, "As": {"Vzz_1e21_V_per_m2": -2.8, "asymmetry": 1.0, "isotope": "75As", "quadrupole_coupling_size_MHz": 21.0, "highest_NQR_line_MHz": 12.1}, "N": {"Vzz_1e21_V_per_m2": 0.43, "asymmetry": 0.3, "isotope": "14N", "quadrupole_coupling_size_MHz": 0.215, "highest_NQR_line_MHz": 0.177}}}, "structure": {"cell": {"a": 7.679, "b": 10.74, "c": 7.496}, "sites": [["Ba", "4c", 0.0234, 0.25, 0.0759], ["Ba", "8d", 0.2056, 0.0406, 0.7045], ["As", "4c", 0.4534, 0.25, 0.9878], ["N", "4a", 0, 0, 0]], "relaxed_in": "r²SCAN+rVV10", "starting_structure": "a calculated one from the Alexandria database"}, "ground_state": {"method": "r²SCAN+rVV10", "program": "dft", "energy_above_hull_meV_per_atom": 26, "magnetic_order": "none"}, "notes_on_the_results": {"notes": ["By Löwdin's projections, As's p orbital along the axis of Vzz holds 1.33 electrons, and the two across it 1.33 each on average. These counts move charge from anions to cations, so they compare only between sites with like neighbours, and to about 0.03 electron. In our tests an imbalance of under 0.2 electron followed the gradient poorly.", "Where the asymmetry is near 1, Vzz's sign and axis say little.", "The remaining notes are on the crystal's structure and ground state.", "The crystal lies 26 meV per atom above another structure of this formula, one built by analogy with a form of Ba₃SbN, in space group P6_3/mmc.", "At its size, the gap in r²SCAN+rVV10 is typically 20 to 40% too narrow, by our tests, and can be under half the real one."]}, "run_times": {"this_property": ["r²SCAN+rVV10 single point with electric field gradients (20 atoms, 72 k-points): 15 s on 16 vCPUs (AMD EPYC).", "r²SCAN+rVV10 single point (20 atoms, 72 k-points): 22 s on 16 vCPUs (AMD EPYC).", "Together these used 9.9 vCPU-minutes."]}}